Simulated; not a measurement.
{"material": "amorphous SiO₂/largely crystalline HfO₂ with an oxide layer of Ti, at 10.9×10¹⁴ cations/cm²", "family": "thinner and thicker dipole layers between amorphous silica and largely crystalline hafnia", "design": {"dopant": "Ti", "codopant": null, "share": 50, "cations": 12}, "added_cations_1e14_per_cm2": {"Ti": 10.88}, "method": "Learned potentials made this structure. NEP89 quenched the two films, and PET-MAD relaxed them, and then, with every mass set to 25 u, melted the middle of the stack at 5000 K, held it at 3200 K for 4.5 ps, cooled it to 1400 K in 9 ps and then to 100 K, and relaxed it. r²SCAN at 500 eV (PAW, Γ point, dipole correction) then relaxed it for up to 12 steps, towards 0.12 eV/Å. Atoms tagged 0 stayed where the potentials put them, and those tagged 2 moved as one body. The undoped stacks' and crystalline oxides' values were calculated beforehand in the DFT code, with the same PAW files. A threshold shift is the vacuum step of a blank, which is the same stack with a layer of HfO₂, less this stack's. The blank's layer has as many cations as this one. What HSE06 adds to the blank is taken from a blank with eight. No cell was tested for whether bonds still join the silica to the hafnia.", "check_against_measurements": "At this dose the method failed its check. With La, Al and Y, mean shifts from the blank were 0.37 V off, where predicting no shift gives 0.29, though the three came out in the measured order. From the stack with no layer, which wasn't the check's zero, they were 0.20 V off. The measured values were interpolated or scaled from other doses, and the other elements and quantities are unchecked at this one. Measured with Ti alone, in other stacks: about +0.25 V for 1 nm of its oxide (Maeng et al., Applied Physics Letters 96, 082905, 2010).", "limits": "There is no silicon channel, gate metal or fixed charge, and the layer was put at the interface by hand. The potentials have no explicit long-range electrostatics. PET-MAD's energies favour large dipoles more than r²SCAN's do, so it probably exaggerates differences between layers. The slab's free faces can set its gap. The melt's height is fixed by an assumed volume for each oxide, which the added thickness mostly repeats.", "note": "This is one small glass. Its step scatters from glass to glass by 0.6 to 1.2 V, depending on the layer, so only the mean of many is a prediction. A state's shares are as the DFT code divides it among the atoms, and another division would give other shares.", "zero_of_the_shifts": "The blank only adds HfO₂ to HfO₂, which should shift nothing, yet its vacuum step lies 0.41 ± 0.05 V from that of the stack with no layer, for an unknown cause. So the zero of these shifts is unsure by about that much, and those from the blank were mostly more negative than the measured ones. This layer's mean shift is negative from the blank and positive from the stack with no layer, so the calculation doesn't show which way it moves a threshold.", "threshold_shift_of_all_cells_V": {"mean": -0.198, "standard_error": 0.073, "cells": 126, "mean_from_the_stack_with_no_layer": 0.211}, "r2SCAN": {"vacuum_step_hafnia_less_silica_eV": -0.882, "slab_gap_eV": 2.754, "highest_filled_state_shares": {"O": 0.95, "Si": 0.0, "Hf": 0.05, "Ti": 0.0}, "lowest_empty_state_shares": {"O": 0.21, "Si": 0.02, "Hf": 0.0, "Ti": 0.77}, "threshold_shift_V": -1.109, "largest_force_left_eV_per_angstrom": 0.103, "dopants": {"Ti": {"effective_coordination_number": 4.5, "oxygen_bond_angstrom": 1.88, "share_of_its_oxygens_on_Si": 0.36, "share_of_its_oxygens_on_Hf": 0.61}}, "Si_O_Si_bridges": 40, "oxygens_on_one_Si": 17, "O_O_bonds": 0}, "structure_from_the_learned_potentials": {"cell_angstrom": [10.5, 10.5, 31.0], "elements": "O O Si O Si Si Si O O O O Si O O O O O O O Si O Si O Si O Si Si O O Si O Si O O O O O Si O O Si O Si Si O O Si O O O O Si Si O O O Si O Si O O O O O O O O Si O Si Si O Hf O O Hf O Hf O O Hf O Hf O O O O O Hf Hf O O Hf O O O O Hf O O Hf O O O O O O O Hf Hf O O O O Hf O Hf O Hf Hf O O Hf Hf Hf O O Hf O O Hf O Hf O O O O Hf O Hf O O O O O O O O O O O O Ti O O O O Ti O Ti O O Ti Ti O Ti Ti O O Ti O Ti O O Ti O O Ti O Ti", "tags": "011100011011011010010101011011011011110001000101111110110001100010011101221111111222212112211211212112111122122121222221122211212222211122112121111111111111111111111111111111111111", "positions_angstrom": [[1.367, 3.552, 9.336], [1.245, 4.824, 11.51], [6.697, 5.093, 9.855], [3.25, 6.248, 12.146], [2.68, 0.043, 7.541], [1.785, 3.06, 7.839], [7.221, 2.867, 6.224], [5.006, 10.038, 13.044], [9.115, 0.021, 11.031], [1.906, 1.447, 7.772], [6.607, 0.816, 11.502], [4.315, 8.636, 12.637], [5.672, 4.278, 8.928], [10.137, 1.148, 13.568], [5.321, 7.547, 13.352], [3.459, 10.0, 8.887], [10.261, 4.344, 20.011], [0.466, 3.497, 6.914], [2.461, 7.602, 8.866], [2.201, 9.674, 17.98], [6.526, 1.433, 5.823], [2.477, 6.826, 13.468], [8.234, 2.994, 7.577], [7.542, 10.164, 10.823], [9.153, 5.465, 6.847], [4.387, 5.172, 11.7], [8.97, 0.218, 14.251], [6.089, 9.77, 7.057], [7.411, 0.774, 13.991], [6.016, 0.796, 13.038], [8.081, 5.749, 9.165], [10.419, 9.529, 11.087], [1.401, 2.236, 11.62], [5.876, 3.805, 6.437], [2.358, 1.338, 13.823], [7.589, 6.071, 12.964], [5.516, 5.89, 10.712], [1.955, 3.57, 10.852], [10.291, 7.312, 8.16], [7.688, 7.738, 7.635], [4.943, 3.433, 7.748], [3.278, 0.869, 20.807], [8.811, 6.591, 7.968], [9.366, 3.856, 6.694], [3.839, 0.305, 6.393], [3.999, 8.59, 11.033], [5.399, 0.698, 6.789], [3.571, 3.894, 10.999], [9.536, 4.679, 12.49], [7.264, 8.776, 11.678], [2.902, 8.396, 13.442], [0.522, 5.006, 12.924], [7.967, 4.482, 12.43], [5.242, 8.067, 8.847], [7.436, 4.178, 10.951], [5.895, 4.45, 15.483], [3.756, 8.474, 9.418], [8.5, 3.417, 5.305], [6.584, 8.789, 8.224], [5.085, 1.949, 13.76], [0.866, 6.568, 13.318], [1.533, 9.385, 7.244], [3.312, 3.668, 7.538], [7.314, 9.8, 9.273], [8.924, 9.137, 13.857], [0.505, 9.265, 9.637], [5.182, 1.82, 7.98], [1.117, 1.151, 12.801], [7.444, 3.252, 13.272], [3.666, 1.784, 14.7], [1.046, 8.33, 8.423], [1.038, 10.197, 12.042], [8.377, 9.572, 24.161], [4.879, 0.507, 25.688], [6.348, 1.57, 16.413], [4.743, 10.146, 20.09], [1.209, 9.4, 22.082], [6.822, 7.297, 17.574], [8.393, 6.729, 21.773], [4.788, 9.135, 21.965], [8.031, 0.049, 20.457], [10.124, 5.44, 23.879], [1.372, 4.321, 24.165], [3.127, 0.184, 23.876], [3.125, 5.431, 23.87], [9.96, 9.713, 20.233], [10.127, 0.189, 23.868], [8.388, 4.14, 21.975], [10.189, 2.867, 21.497], [6.626, 6.907, 25.261], [1.374, 0.506, 25.689], [1.319, 6.875, 21.658], [7.211, 2.984, 15.211], [1.372, 2.948, 25.639], [4.137, 8.03, 19.76], [8.453, 0.721, 18.539], [4.871, 2.949, 25.643], [10.356, 7.152, 17.84], [3.124, 2.905, 23.683], [0.361, 5.867, 16.322], [6.724, 2.788, 21.595], [8.373, 5.76, 25.695], [5.871, 0.815, 18.708], [1.444, 4.164, 21.962], [8.683, 5.773, 17.842], [8.284, 9.251, 22.059], [10.125, 8.163, 23.682], [6.625, 8.161, 23.678], [8.426, 5.397, 20.177], [10.126, 6.91, 25.267], [4.876, 5.758, 25.684], [5.129, 6.501, 22.032], [10.127, 2.913, 23.681], [8.585, 1.616, 21.598], [3.126, 6.904, 25.258], [3.126, 8.157, 23.674], [10.127, 1.656, 25.263], [6.627, 0.188, 23.871], [6.626, 1.654, 25.266], [3.007, 2.746, 21.48], [6.643, 9.128, 20.008], [8.377, 0.506, 25.689], [1.376, 9.571, 24.16], [3.126, 1.654, 25.267], [10.043, 8.093, 21.543], [4.856, 3.531, 21.872], [8.375, 8.201, 25.634], [3.488, 7.404, 21.639], [4.875, 8.199, 25.632], [8.378, 2.948, 25.636], [4.875, 4.316, 24.164], [6.626, 5.436, 23.873], [8.376, 4.323, 24.166], [0.57, 3.416, 17.013], [3.776, 10.328, 18.194], [8.155, 3.104, 17.153], [1.378, 8.2, 25.633], [4.877, 9.57, 24.16], [6.168, 0.964, 21.113], [6.621, 7.727, 21.517], [1.378, 5.759, 25.69], [6.896, 6.809, 15.627], [6.621, 2.909, 23.686], [0.2, 1.686, 19.759], [9.844, 8.062, 11.588], [2.894, 5.03, 17.277], [8.656, 8.479, 17.594], [0.596, 9.06, 17.468], [9.888, 6.914, 19.839], [1.557, 0.742, 17.651], [3.172, 5.749, 20.314], [5.172, 4.826, 13.06], [1.249, 2.38, 18.427], [1.25, 1.623, 21.991], [2.413, 3.188, 19.546], [1.981, 9.454, 19.593], [7.306, 3.471, 19.725], [8.44, 7.864, 12.663], [5.254, 3.364, 18.054], [3.401, 6.83, 18.438], [4.001, 0.522, 15.646], [8.792, 4.338, 15.135], [1.356, 5.534, 20.424], [1.834, 4.754, 15.737], [5.044, 6.185, 17.59], [6.048, 6.11, 14.168], [9.456, 4.408, 16.727], [5.97, 9.012, 17.028], [6.906, 6.596, 19.627], [4.583, 4.416, 16.842], [2.901, 6.022, 14.823], [5.209, 0.12, 16.985], [9.197, 0.32, 15.849], [2.881, 8.213, 17.397], [6.807, 2.337, 18.237], [1.066, 4.098, 14.145], [1.509, 6.488, 18.744], [1.209, 0.139, 20.757], [3.401, 3.181, 15.55], [9.463, 10.124, 17.498]]}, "structure_after_r2SCAN": {"cell_angstrom": [10.5, 10.5, 31.0], "elements": "O O Si O Si Si Si O O O O Si O O O O O O O Si O Si O Si O Si Si O O Si O Si O O O O O Si O O Si O Si Si O O Si O O O O Si Si O O O Si O Si O O O O O O O O Si O Si Si O Hf O O Hf O Hf O O Hf O Hf O O O O O Hf Hf O O Hf O O O O Hf O O Hf O O O O O O O Hf Hf O O O O Hf O Hf O Hf Hf O O Hf Hf Hf O O Hf O O Hf O Hf O O O O Hf O Hf O O O O O O O O O O O O Ti O O O O Ti O Ti O O Ti Ti O Ti Ti O O Ti O Ti O O Ti O O Ti O Ti", "tags": "011100011011011010010101011011011011110001000101111110110001100010011101221111111222212112211211212112111122122121222221122211212222211122112121111111111111111111111111111111111111", "positions_angstrom": [[1.367, 3.552, 9.336], [1.222, 4.772, 11.514], [6.689, 5.094, 9.866], [3.228, 6.182, 12.174], [2.68, 0.043, 7.541], [1.785, 3.06, 7.839], [7.221, 2.867, 6.224], [4.978, 9.966, 13.031], [9.102, -0.025, 11.04], [1.906, 1.447, 7.772], [6.572, 0.764, 11.496], [4.289, 8.558, 12.648], [5.672, 4.278, 8.928], [10.114, 1.065, 13.564], [5.316, 7.479, 13.342], [3.459, 10.0, 8.887], [10.128, 4.139, 19.967], [0.466, 3.497, 6.914], [2.461, 7.602, 8.866], [2.089, 9.521, 17.935], [6.526, 1.433, 5.823], [2.449, 6.746, 13.501], [8.234, 2.994, 7.577], [7.53, 10.125, 10.835], [9.153, 5.465, 6.847], [4.37, 5.125, 11.704], [8.95, 0.134, 14.244], [6.089, 9.77, 7.057], [7.394, 0.675, 13.964], [5.989, 0.716, 13.033], [8.081, 5.749, 9.165], [10.401, 9.481, 11.088], [1.368, 2.178, 11.598], [5.876, 3.805, 6.437], [2.345, 1.265, 13.776], [7.569, 6.01, 12.982], [5.49, 5.872, 10.716], [1.939, 3.523, 10.859], [10.291, 7.312, 8.16], [7.688, 7.738, 7.635], [4.943, 3.433, 7.748], [3.173, 0.653, 20.822], [8.811, 6.591, 7.968], [9.366, 3.856, 6.694], [3.839, 0.305, 6.393], [3.968, 8.546, 11.036], [5.399, 0.698, 6.789], [3.553, 3.849, 11.002], [9.508, 4.619, 12.484], [7.259, 8.726, 11.679], [2.886, 8.312, 13.466], [0.492, 4.94, 12.925], [7.94, 4.422, 12.45], [5.242, 8.067, 8.847], [7.42, 4.175, 10.954], [5.849, 4.348, 15.468], [3.756, 8.474, 9.418], [8.5, 3.417, 5.305], [6.584, 8.789, 8.224], [5.071, 1.864, 13.782], [0.832, 6.499, 13.33], [1.533, 9.385, 7.244], [3.312, 3.668, 7.538], [7.314, 9.8, 9.273], [8.92, 9.048, 13.858], [0.505, 9.265, 9.637], [5.182, 1.82, 7.98], [1.089, 1.092, 12.786], [7.403, 3.169, 13.25], [3.626, 1.688, 14.69], [1.046, 8.33, 8.423], [1.024, 10.133, 12.041], [8.242, 9.284, 24.128], [4.744, 0.219, 25.655], [6.282, 1.414, 16.392], [4.62, 9.944, 20.067], [1.107, 9.119, 22.041], [6.702, 7.166, 17.594], [8.255, 6.474, 21.751], [4.666, 8.881, 21.924], [7.902, -0.187, 20.446], [9.989, 5.151, 23.847], [1.237, 4.032, 24.132], [2.992, -0.104, 23.844], [2.99, 5.143, 23.837], [9.835, 9.502, 20.242], [9.992, -0.099, 23.836], [8.26, 3.887, 21.935], [10.053, 2.64, 21.443], [6.492, 6.619, 25.229], [1.24, 0.218, 25.657], [1.173, 6.612, 21.616], [7.128, 2.865, 15.187], [1.237, 2.66, 25.606], [3.963, 7.831, 19.736], [8.297, 0.526, 18.525], [4.737, 2.661, 25.61], [10.242, 7.0, 17.82], [2.989, 2.617, 23.65], [0.274, 5.733, 16.3], [6.594, 2.547, 21.57], [8.239, 5.471, 25.663], [5.72, 0.683, 18.69], [1.303, 3.91, 21.932], [8.59, 5.614, 17.817], [8.133, 8.992, 22.016], [9.99, 7.874, 23.65], [6.491, 7.872, 23.646], [8.296, 5.183, 20.148], [9.991, 6.621, 25.234], [4.741, 5.47, 25.652], [4.992, 6.265, 21.981], [9.992, 2.625, 23.649], [8.462, 1.383, 21.556], [2.992, 6.616, 25.225], [2.991, 7.869, 23.641], [9.992, 1.368, 25.23], [6.493, -0.1, 23.838], [6.492, 1.366, 25.234], [2.884, 2.515, 21.462], [6.505, 8.904, 19.943], [8.242, 0.218, 25.656], [1.241, 9.283, 24.128], [2.991, 1.366, 25.234], [9.91, 7.844, 21.515], [4.728, 3.294, 21.856], [8.24, 7.913, 25.602], [3.352, 7.164, 21.612], [4.74, 7.911, 25.599], [8.243, 2.66, 25.604], [4.74, 4.028, 24.131], [6.492, 5.147, 23.84], [8.241, 4.035, 24.134], [0.496, 3.276, 16.976], [3.68, 10.129, 18.176], [8.086, 2.939, 17.122], [1.243, 7.911, 25.6], [4.742, 9.282, 24.128], [6.053, 0.717, 21.103], [6.481, 7.491, 21.479], [1.243, 5.47, 25.658], [6.858, 6.701, 15.637], [6.486, 2.621, 23.653], [0.08, 1.468, 19.695], [9.827, 8.007, 11.568], [2.79, 4.861, 17.277], [8.53, 8.323, 17.564], [0.454, 8.926, 17.456], [9.728, 6.748, 19.795], [1.519, 0.599, 17.569], [3.059, 5.516, 20.271], [5.166, 4.748, 13.046], [1.139, 2.192, 18.386], [1.108, 1.38, 21.952], [2.281, 2.986, 19.534], [1.839, 9.296, 19.538], [7.17, 3.258, 19.697], [8.429, 7.79, 12.654], [5.18, 3.241, 17.988], [3.254, 6.661, 18.397], [3.913, 0.408, 15.625], [8.703, 4.227, 15.116], [1.258, 5.282, 20.38], [1.736, 4.636, 15.74], [4.914, 6.078, 17.539], [6.013, 6.032, 14.186], [9.363, 4.254, 16.714], [5.864, 8.868, 17.008], [6.773, 6.37, 19.594], [4.5, 4.302, 16.801], [2.844, 5.927, 14.853], [5.104, -0.022, 16.97], [9.133, 0.237, 15.844], [2.727, 8.045, 17.353], [6.713, 2.161, 18.2], [1.021, 3.994, 14.118], [1.369, 6.292, 18.729], [1.069, -0.092, 20.756], [3.352, 3.079, 15.521], [9.32, 9.963, 17.479]]}, "run_times": ["melt and quench of 2 cells with the learned potential PET-MAD, 64 runs (180 atoms): 2,387 to 5,662 s each on 4 vCPUs (AMD EPYC, Intel Xeon).", "r²SCAN relaxation, 128 runs (180 atoms): 97 to 650 s each on 16 vCPUs (AMD EPYC, Intel Xeon).", "HSE06 single point, 4 runs (180 atoms): 464 to 600 s each on 16 vCPUs (AMD EPYC)."]}